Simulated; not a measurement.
{"formula": "RbBa2RuO5", "space_group": "Immm", "property": "magnetic ground state among collinear orders", "method": {"name": "r²SCAN", "program": "dft", "known_error": "On insulators without a U in our tests, it told rightly whether a magnet has a net moment or is an antiferromagnet in 124 of 135, missed measured ordered moments by 0.4 μB on average, and gave an order to 9 of 22 that really have none. Its competing phases and elements may have used any of our builds. Put on one zero, their energies agreed within 0.13 meV per atom in nine of ten, but about one magnetic run in fifty ended in another state."}, "notes": ["The moments are spins alone, and a site's is that within a sphere whose radius is about 0.4 of its atom's shortest bond. That holds only a third to three quarters of a 4d or 5d ion's spin.", "A label such as O2 counts that element's sites, in the structure's order."], "caution": "Some of these results are doubtful; see the notes after them.", "structure": {"cell": {"a": 3.973, "b": 6.472, "c": 11.946}, "sites": [["Rb", "2a", 0, 0, 0], ["Ba", "4j", 0.5, 0, 0.2773], ["Ru", "2c", 0.5, 0.5, 0], ["O", "2d", 0.5, 0, 0.5], ["O", "8l", 0, 0.2091, 0.3794]], "relaxed_in": "r²SCAN", "starting_structure": "a calculated one from the Alexandria database"}, "values": {"magnetic_order": "antiferromagnetic", "kind_of_order_is_decided_in_this_method": true, "net_moment_μB_per_formula_unit": 0.0, "site_moments_μB": {"Ru": [1.5, -1.5], "O2": [0.13, -0.13]}, "list_of_orders": [{"order": "the ground state's order (spins opposed in all of the Ru–Ru pairs at 4.02 Å, all at 6.47 Å and half at 7.06 Å)", "energy_meV_per_magnetic_atom": -69}, {"order": "spins opposed in all of the Ru–Ru pairs at 4.02 Å, none at 6.47 Å and half at 7.06 Å", "energy_meV_per_magnetic_atom": -67}, {"order": "spins opposed in none of the Ru–Ru pairs at 4.02 Å, all at 6.47 Å and half at 7.06 Å", "energy_meV_per_magnetic_atom": -1.4}, {"order": "parallel spins", "energy_meV_per_magnetic_atom": 0}]}, "ground_state": {"method": "r²SCAN", "program": "dft", "energy_above_hull_meV_per_atom": 14}, "notes_on_the_results": {"notes": ["By their coarse meshes of k-points, the list's energies can be several meV off.", "Spins are opposed in all of the Ru–Ru pairs at 3.97 Å. The spins form alternating (110) layers, 3.4 Å apart. The pairs that O bridges at over 140° are Ru–O–Ru at 3.97 Å (180°), all opposed.", "This is the lowest state found from six collinear starts. The list's distances and energies, per Ru, are from rougher runs with fewer k-points, on the structure relaxed from parallel spins. With the two compared states relaxed and with the full k-points, this state lies 76 meV per Ru below parallel spins. The list leaves out further states, from +1.1 up.", "Without a U, the gap in r²SCAN of a compound with moments on an open d shell can be several times too narrow.", "The ground state leaves out spin–orbit coupling, which is strong on Ru, and can change or remove the moments, and with them the order and any gap."]}}